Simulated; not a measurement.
{"formula": "C8H14S4", "space_group": "P-1", "property": "spin–orbit splittings at the band edges", "method": {"name": "r²SCAN with spin–orbit coupling", "program": "dft", "known_error": "In our tests on 11 semiconductors with no atom heavier than tellurium, r²SCAN's split-off energies were typically 5% under the measured ones (in Carrier and Wei, arXiv:cond-mat/0403409), while its gaps are usually too narrow, and its spin splittings have had only one test against measurement (Sakano et al., arXiv:1205.3005)."}, "notes": ["The bands, and so the gap, were made self-consistent with spin–orbit coupling, with no atom moved.", "The crystal has an inversion, which with time reversal keeps every level twofold, so no band's spins are split.", "Coordinates of k are in the reciprocal axes of the conventional cell.", "The remaining notes are on the crystal's structure and ground state.", "In a crystal of molecules, the gap in r²SCAN+rVV10 was typically 35 to 45% narrower than by G₀W₀ in our tests."], "structure": {"cell": {"a": 6.314, "b": 7.192, "c": 12.252, "alpha": 101.05, "beta": 97.53, "gamma": 104.74}, "sites": [["C", "2i", 0.0679, 0.4929, 0.322], ["C", "2i", 0.0528, 0.8829, 0.709], ["C", "2i", 0.0593, 0.703, 0.7617], ["C", "2i", 0.185, 0.1182, 0.3353], ["C", "2i", 0.1804, 0.7728, 0.9944], ["C", "2i", 0.3276, 0.6579, 0.943], ["C", "2i", 0.3585, 0.1372, 0.6266], ["C", "2i", 0.4313, 0.2014, 0.754], ["H", "2i", 0.0426, 0.6157, 0.2868], ["H", "2i", -0.0074, 0.4974, 0.5981], ["H", "2i", 0.1271, 0.7226, 0.0678], ["H", "2i", 0.1797, -0.0067, 0.3742], ["H", "2i", 0.2465, 0.5083, 0.3396], ["H", "2i", 0.2749, 0.2538, 0.3987], ["H", "2i", 0.2626, 0.9317, 0.0184], ["H", "2i", 0.2772, 0.106, 0.2662], ["H", "2i", 0.2483, 0.2186, 0.5957], ["H", "2i", 0.2576, 0.4993, 0.9348], ["H", "2i", 0.4401, 0.8637, 0.2165], ["H", "2i", 0.4968, 0.7075, 0.9931], ["H", "2i", 0.4904, 0.3625, 0.783], ["H", "2i", 0.5003, 0.1547, 0.5829], ["S", "2i", 0.0702, 0.2817, 0.111], ["S", "2i", 0.1868, 0.1194, 0.8137], ["S", "2i", 0.2127, 0.8754, 0.5926], ["S", "2i", 0.3525, 0.7111, 0.8061]], "relaxed_in": "r²SCAN+rVV10", "starting_structure": "a measured one from the Crystallography Open Database"}, "values": {"r²SCAN_gap_without_the_coupling_eV": 3.81, "r²SCAN_gap_with_the_coupling_eV": 3.81, "valence_top_at": "zone-boundary point k = (0.5, 0, −0.5)", "conduction_bottom_at": "near k = (−0.48, 0.35, 0.5)", "valence_spin_splitting_meV": 0, "valence_spin_splitting_coefficient_α_eV_Å": 0, "conduction_spin_splitting_meV": 0, "conduction_spin_splitting_coefficient_α_eV_Å": 0}, "ground_state": {"method": "r²SCAN+rVV10", "program": "dft", "energy_above_hull_meV_per_atom": 91, "magnetic_order": "none"}, "notes_on_the_results": {"notes": ["Without the coupling, neither edge is a threefold level that lies clear of the other bands, so no split-off energy is given.", "The remaining notes are on the crystal's structure and ground state.", "Its volume ends 6% smaller than in the measured structure from which it began. The calculation leaves out thermal and zero-point expansion."]}, "run_times": {"this_property": ["r²SCAN single point, 2 runs (52 atoms): 10 s (24 k-points) and 24 s (90 k-points) on 16 vCPUs (Intel Xeon).", "r²SCAN single point with band energies, 3 runs (52 atoms, 24 k-points): from 11 s (bands at 15 k-points) to 29 s (bands at 52 k-points) on 16 vCPUs (Intel Xeon), summing to 64 s.", "r²SCAN+SOC single point with band energies (52 atoms, 24 k-points, with a search for the band edges over many further k-points): 32 s on 16 vCPUs (Intel Xeon).", "Together these used 35 vCPU-minutes."]}}